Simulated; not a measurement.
{"title": "Selective deposition: MoCl₅ [molybdenum pentachloride] on a layer of the inhibitor PhSH [benzenethiol] on bare Mo(110)", "layer": {"each_molecule_binds_by": "PhSH → C₆H₅S* + ½ H₂", "molecules_in_the_full_cell": 3, "molecules_per_nm2": 2.0, "note": "The layer is taken as given here, whether or not it would form and last at a process's temperature."}, "notation": "A star marks what is bound to the surface, and an inhibitor's group is written as its formula in square brackets.", "series": [{"series": "Selective deposition: MoCl₅ [molybdenum pentachloride] on a layer of PhSH [benzenethiol] on each surface", "what_changes": "the surface"}, {"series": "Selective deposition: each precursor on a layer of PhSH [benzenethiol] on bare Mo(110)", "what_changes": "the precursor"}, {"series": "Selective deposition: MoCl₅ [molybdenum pentachloride] on a layer of each inhibitor on bare Mo(110)", "what_changes": "the inhibitor"}], "method": {"slab": "The slab was cut from the bulk crystal, with 4 atomic layers. The lowest 2 are held at the bulk's places. Its pattern was then repeated in a wider cell. Learned potentials proposed the layer's packing. For this record DFT relaxed all but the 44 held atoms of the slab's 124 (Mo₈₈C₁₈H₁₅S₃), in a periodic cell of 12.96 by 13.34 Å at 117° (1.54 nm²) that is 27.5 Å high. Those atoms and that height are the full layer's.", "dft": "Plane-wave PAW DFT, with a cutoff of 510 eV (around which the plane waves fade out), a 2×2 mesh of k-points shifted from Γ by 0.5 and 0.5 of a step, Gaussian smearing of 0.2 eV and a dipole correction. Each gas is one molecule in a box, at the same cutoff. Structures were converged on r²SCAN+rVV10's own forces, to 0.05 eV/Å, or at worst 0.1, unless a doubt says otherwise, by our optimiser, in which a learned potential only chooses the next point. Each energy is then a single point with a search for lower electronic states, magnetic ones included. The values in optB88-vdW and rev-vdW-DF2 are such single points on r²SCAN+rVV10's structures, and not those methods' own minima or saddles.", "search": "The structures were proposed by the potential PET-MAD (PET-MAD-S 1.6, learned from r²SCAN without spin), with D3(BJ) added. For binding, the whole precursor was dropped on the layer from up to 32 starts, and the lowest were briefly annealed with the layer. A reaction's own start counts as bound too, unless the potential's way in to it has a hump that would hinder it. A lower start behind such a hump is noted, or listed as a reaction if it binds by over 1.8 eV. Each search's energies count from the lowest, in DFT, of a few forms of the layer alone, among them any lower one that it had itself made. These reactions were searched, unless a note says otherwise: the sort that is fastest on the clean face and up to two others, at the roomiest places that the layer leaves, and the likeliest of a few sorts of attack on the inhibitor. For each, the precursor was lowered into the layer from up to 32 starts, held with its bonds half made, and annealed. The lowest structures were climbed to saddles, or scanned along those bonds. Where the top was low, the precursor was also drawn back out by stages, to look for a higher point on its way in. DFT then converged the best path's top and its products, but didn't follow the path between them. A saddle has a negative curvature in DFT along the reacting bonds, and may have soft unstable motions besides. Where none was reached, the top is a structure that springs held, without the springs' energy, which can lie above or below the true saddle. Where the way in has a top too, the values are for the one whose free energy at 500 K is estimated to be higher, and each rate takes whichever is higher by its own method and temperature. A second learned potential also annealed some of the best structures, and its structure is used where DFT found that clearly lower. A lower pose or path, or another reaction altogether, may exist.", "states": "All of these are r²SCAN+rVV10's, unless a key names another method. An atom's number is its place in the cell, and a bonded neighbour is any atom within about 1.3 times the sum of the covalent radii, which at a saddle can be a mere contact. Energies count from the surface before the step, with any arriving gas far away. Atoms' moments are Hirshfeld's. The dipole is the whole cell's, and is positive where its positive end is on top. The room above a site is the mean distance to the inhibitors' nearest heavy atom from points 1.5, 3 and 4.5 Å above it, each counted up to 6 Å. Positions are those of the precursor and the atoms that hold it, with the vacuum along +z.", "rates": "Rates are by transition-state theory, from each named method's energies on r²SCAN+rVV10's structures, with a value for each temperature. The spread is the range of the methods' logarithms. rev-vdW-DF2 and optB88-vdW are close kin, so their agreement shows little. Gases are ideal, with their translation, rigid rotation, symmetry number and spin. Vibrations from the clean face are r²SCAN+rVV10's harmonic ones for the same sort of state without the inhibitor, so they leave out any entropy that crowding takes. Estimated vibrations come from a rule of ours, which turns a gas's rigid motions into soft vibrations and is fitted to calculated ones, so their prefactors are only typical ones. On 919 calculated states, most of them outside that fit, it misses the free energy's thermal part by 12% on average (about 13-fold in a rate at 280 °C), and by far more with bulky ligands, so it's shifted to match a like calculated state where there is one. Every site is taken to cover 0.2 nm², to match the calculated one, to ignore its neighbours and to trap each molecule that strikes it while it's empty. Desorption follows from that by detailed balance. “At once” marks a constant over kT/h, about 10¹³ s⁻¹, where this theory fails and no spread is given. A reaction's rate is how fast an unreacted site is converted for good, if that were its only reaction. A product can fall back until its by-product leaves, or until a further step uses it up, which is assumed to take a second. Only the time that a site spends unreacted is counted, so a rate can exceed that step's. A reaction with no barrier, whose product lies below the bound molecule, is taken straight from the gas, with no wait as that molecule, so its rate is an upper limit. The rate includes the wait for a molecule, so it can't exceed the collisions, and methods that all reach that limit may still differ on the barrier. Tunnelling, other conformers and a weakly bound molecule's free gliding are left out, so the spread isn't the whole error. These are single steps on an ideal face, and not rates of growth."}, "known_errors": ["This method's transition states missed our check against measurements: r²SCAN+rVV10 put 18 of 19, mostly of small molecules on silicon and metals, lower against the gas than experiments do, and was off by 0.38 eV on average (76% of their mean size, or 3.7 decades in a rate at 250 °C), and rev-vdW-DF2 by 0.30 eV (59%). A second check judged r²SCAN+rVV10's mean errors by pass marks that we fixed beforehand. Its measurements are mostly of small molecules, and its desorptions mostly of weakly bound ones, near 200 K. The 55 free-energy barriers to desorption from metals were 22% off, mostly too high, which passes, but is no better than guessing one value for all (rev-vdW-DF2 was 30% off, mostly too low, and misses). Without Au and Ag r²SCAN+rVV10's error is 32%, which would miss. The 31 on bare oxides and graphite were 18% off, which passes (rev-vdW-DF2 was 29% off, and misses). The 20 prefactors of desorption were 1.5 decades off, mostly too high, which only just passes, but is no better than guessing one value for all. The 16 free-energy barriers to a first reaction on metals were 26% off, mostly too low, which misses (rev-vdW-DF2 was 26% off, mostly too low, and misses). The 14 free-energy barriers to a layer's decomposition on metals were 51% off, mostly too high, which misses, and is no better than guessing one value for all (rev-vdW-DF2 was 50% off, and misses). The worst was four times too high, in a perfect layer that left its fragments no free site, and 3 more layers gave no value. The 10 chances that a precursor reacts at a collision were 4.2 decades off, too high in 8, which misses, and is no better than guessing one value for all (rev-vdW-DF2 was 4.0 decades off, too high in 8, and misses). About half of those references are our estimates from the dose that saturates a face, whereas the calculation is for its best site. The 12 chances that H₂ or CH₄ reacts at a collision with a metal were 1.6 decades off, too high in 12, which passes (rev-vdW-DF2 was 1.0 decades off, too high in 10, and passes). The 43 full layers' densities were 27% off, which misses. On metals the outcome was right for 42 of 43 molecules that react on heating, and 18 of 27 that leave whole, which misses. Another 5 of its slowest cases hadn't ended. No rate was checked for a precursor of Mo, Ru or Hf, on a native oxide, or for any precursor on a layer.", "The layer is one packing in a small periodic cell, on an ideal slab, and a missing molecule repeats in every cell. A real layer has a range of gaps, and boundaries and dirt, and can spread aside to make room. A co-reactant can also change it, as by hydrolysing a silane's remaining ligands. So these numbers don't say whether a real film grows. No barrier in a layer has been checked against a measurement.", "Forty cases on layers were searched again, from another seed and with twice the effort. In r²SCAN+rVV10, 76 bound states moved by 0.06 eV on average (5% of the binding), and three were lower by 0.2 to 0.9 eV. 126 reactions' tops moved by 0.15 eV (13% of their mean distance from the gas's level): 12 were lower by 0.2 to 1.3 eV, and 14 higher by 0.2 to 1.0. So the fastest rate at 250 °C moved over a hundredfold on 17 of 75 faces. Both searches share their potentials and their rules for sites, and can miss the same path.", "Outside the rates, energies are electronic ones, extrapolated to no smearing, with no zero-point, thermal or entropy terms and no spin–orbit coupling. They hold for this slab and coverage, and the slab's size wasn't varied for this case.", "These are calculated steps on ideal slabs, and no forecast of whether or where a film grows, even where the methods agree. A rule that we built on such steps called 22 of 50 published cases of selective deposition rightly (44%), where always saying “no selectivity” gets 25."], "on_the_layer_with_one_molecule_missing": {"the_layer_alone": {"room_above_the_roomiest_site_Å": 5.4, "work_function_eV": 3.95, "dipole_e_Å": 0.77}, "binding": {"value": {"quantity": "adsorption energy of the whole precursor, which is negative where it binds", "eV": {"r²SCAN+rVV10": -7.04, "optB88-vdW": -6.41, "rev-vdW-DF2": -6.48}, "agreement": "The slab's 3 methods with dispersion agree on the sign, and span 0.63 eV, or 9% of r²SCAN+rVV10's value."}, "held_by": "bonding of its Mo to the face's Mo and bonding of its Cl to the face's Mo", "shortest_distances_Å": {"its Cl to the face's Mo": 2.5, "its Mo to the face's Mo": 2.55}, "height_of_its_Mo_above_the_undisturbed_layer's_highest_heavy_atom_Å": -0.1, "bader_charge_of_the_bound_molecule_e": -1.99, "notes": ["In optB88-vdW the atoms' moments differ much from r²SCAN+rVV10's in the bound precursor.", "In rev-vdW-DF2 the atoms' moments differ much from r²SCAN+rVV10's in the bound precursor."]}, "reactions": [{"sort": "scission of its Mo–Cl bond", "equation": "MoCl₅ → MoCl₄* + Cl*", "outcome": "DFT converged a saddle, which in the learned potential leads from the whole precursor to the products. On the way in between the inhibitors, the potential found no hump that lay above both its own top of the reaction and a level 1.1 eV under the gas.", "values": [{"quantity": "energy of the saddle, from the layer and the gas apart", "eV": {"r²SCAN+rVV10": -6.95, "optB88-vdW": -6.36, "rev-vdW-DF2": -6.38}, "agreement": "The slab's 3 methods with dispersion agree on the sign, and span 0.59 eV, or 8% of r²SCAN+rVV10's value."}, {"quantity": "barrier, from the bound precursor to the saddle", "eV": {"r²SCAN+rVV10": 0.08, "optB88-vdW": 0.05, "rev-vdW-DF2": 0.11}, "agreement": "The slab's 3 methods with dispersion span 0.06 eV, about a value near zero."}, {"quantity": "reaction energy with all the products on the surface, from the layer and the gas apart", "eV": {"r²SCAN+rVV10": -7.1, "optB88-vdW": -6.52, "rev-vdW-DF2": -6.6}, "agreement": "The slab's 3 methods with dispersion agree on the sign, and span 0.58 eV, or 8% of r²SCAN+rVV10's value."}], "states": [{"state": "the reaction's top", "energy_eV": -6.95, "lengths_Å": {"Mo113–Cl115": 3.01, "Mo113–Mo72": 3.75, "Cl115–Mo68": 2.93}, "height_of_its_Mo_above_the_undisturbed_layer's_highest_heavy_atom_Å": -0.1, "bonded_neighbours_Å": {"Mo68": "11 Mo at 2.61 to 3.18, Cl114 2.64, Cl115 2.93", "Mo72": "Cl114 2.58, 10 Mo at 2.60 to 3.19", "Mo113": "Cl118 2.37, Cl116 2.37, Cl117 2.50, Cl114 2.53, Mo68 2.61, Mo88 2.67, Mo71 2.98", "Cl115": "Mo86 2.45, Mo87 2.72, Mo68 2.93"}, "bader_charges_e": {"Mo68": 0.18, "Mo72": 0.14, "Mo113": 1.11, "Cl115": -0.64}, "moments_muB": {"cell": 0.86, "Mo68": -0.05, "Mo72": -0.01, "Mo113": 0.92, "Cl115": 0.01}, "work_function_eV": 4.66, "dipole_e_Å": 0.15}, {"state": "the products on the surface", "energy_eV": -7.1, "lengths_Å": {"Mo113–Cl115": 3.55, "Mo113–Mo72": 3.4, "Cl115–Mo68": 2.7}, "height_of_its_Mo_above_the_undisturbed_layer's_highest_heavy_atom_Å": -0.2, "bonded_neighbours_Å": {"Mo68": "11 Mo at 2.60 to 3.23, Cl114 2.66, Cl115 2.70", "Mo72": "Cl114 2.55, 11 Mo at 2.63 to 3.40", "Mo113": "Cl116 2.35, Cl118 2.48, Cl114 2.48, Cl117 2.62, Mo68 2.60, Mo71 2.60, Mo88 2.63, Mo72 3.40"}, "bader_charges_e": {"Mo68": 0.27, "Mo72": 0.17, "Mo113": 0.9, "Cl115": -0.63}, "work_function_eV": 4.36, "dipole_e_Å": 0.41}]}, {"sort": "the reaction of a pose as DFT relaxed it", "equation": "MoCl₅ → its products* (Mo–Cl parted)", "outcome": "A pose that the learned potential had reached from the gas, with springs keeping the precursor whole, reacted as DFT relaxed it. No barrier before that pose was searched for.", "values": [{"quantity": "reaction energy with all the products on the surface, from the layer and the gas apart", "eV": {"r²SCAN+rVV10": -7.11, "optB88-vdW": -6.54, "rev-vdW-DF2": -6.63}, "agreement": "The slab's 3 methods with dispersion agree on the sign, and span 0.57 eV, or 8% of r²SCAN+rVV10's value."}], "states": [{"state": "the products on the surface", "energy_eV": -7.11, "height_of_its_Mo_above_the_undisturbed_layer's_highest_heavy_atom_Å": -0.2, "bonded_neighbours_Å": {"Mo113": "Cl114 2.34, Cl117 2.48, Cl116 2.50, Cl118 2.63, Mo68 2.59, Mo71 2.60, Mo88 2.83, Mo72 3.08"}, "bader_charges_e": {"Mo113": 0.87}, "work_function_eV": 4.38, "dipole_e_Å": 0.39}], "positions_Å": {"the products on the surface": "Mo68 10.37 -0.57 12.64; Mo69 9.92 -3.24 12.59; Mo71 7.97 1.68 12.68; Mo72 7.64 -1.08 12.63; Mo76 5.33 1.07 12.73; Mo79 11.12 4.86 12.60; Mo85 13.28 2.71 12.66; Mo86 12.98 0.05 12.63; Mo88 10.55 2.10 12.69; Mo113 9.23 0.58 14.67; Cl114 9.55 1.71 16.68; Cl115 11.51 3.33 14.56; Cl116 8.95 -1.91 14.68; Cl117 6.85 1.25 14.93; Cl118 11.75 -0.18 14.87"}}], "not_searched": ["No further reaction was searched, since in the learned potential the precursor reacts freely with the face itself."], "note_on_the_rates": "The bound precursor hardly leaves at these temperatures, so its metal is taken up however slowly it then reacts.", "rates": {"celsius": [250, 400, 550], "gas_pressure_Pa": 10, "log10_collisions_with_a_site_per_second": [4.1, 4.1, 4.0], "the_whole_molecule": {"vibrations": "estimated", "entropy_of_adsorption_J_per_mol_K_at_400_C_and_1_bar": -195, "desorption": {"log10_prefactor_per_second_at_400_C": 18.1, "arrhenius_activation_energy_eV_at_400_C": {"r²SCAN+rVV10": 6.9, "rev-vdW-DF2": 6.34, "optB88-vdW": 6.27}, "log10_rate_constant_per_second": {"r²SCAN+rVV10": [-48.4, -33.6, -24.2], "rev-vdW-DF2": [-43.1, -29.4, -20.8], "optB88-vdW": [-42.4, -28.9, -20.4], "spread": [6.0, 4.7, 3.8]}}, "log10_share_of_sites_taken_if_it_did_not_react": {"r²SCAN+rVV10": [0.0, 0.0, 0.0], "rev-vdW-DF2": [0.0, 0.0, 0.0], "optB88-vdW": [0.0, 0.0, 0.0], "spread": [0.0, 0.0, 0.0]}}, "reactions": [{"equation": "MoCl₅ → MoCl₄* + Cl*", "note": "By r²SCAN+rVV10 at 250 °C its product mostly falls back, so its rate rests on the assumed further step, and would be higher if that is quicker, as when its parts move apart on the metal or one of them desorbs.", "vibrations": "from the clean face and estimated", "over_its_transition_state_from_the_bound_molecule": {"log10_prefactor_per_second_at_400_C": 13.2, "log10_rate_constant_per_second": {"r²SCAN+rVV10": [11.9, 12.2, 12.4], "rev-vdW-DF2": [11.6, 12.0, 12.2], "optB88-vdW": [12.2, 12.4, 12.5], "spread": [0.6, 0.4, 0.3]}}, "log10_rate_per_site_per_second_if_it_were_the_only_reaction": {"r²SCAN+rVV10": [0.6, 0.5, 0.4], "rev-vdW-DF2": [1.1, 0.8, 0.7], "optB88-vdW": [1.0, 0.8, 0.7], "spread": [0.5, 0.3, 0.3]}}, {"equation": "MoCl₅ → its products* (Mo–Cl parted)", "note": "No barrier was found on the path to its product, so its rate is an upper limit.", "vibrations": "estimated", "log10_chance_that_a_colliding_molecule_reacts_before_it_leaves": {"r²SCAN+rVV10": [0.0, 0.0, 0.0], "rev-vdW-DF2": [0.0, 0.0, 0.0], "optB88-vdW": [0.0, 0.0, 0.0], "spread": [0.0, 0.0, 0.0]}, "log10_rate_per_site_per_second_if_it_were_the_only_reaction": {"r²SCAN+rVV10": [4.1, 4.1, 4.0], "rev-vdW-DF2": [4.1, 4.1, 4.0], "optB88-vdW": [4.1, 4.1, 4.0], "spread": [0.0, 0.0, 0.0]}}]}}, "run_times": ["annealing of the layer with the learned potential PET-MAD and D3(BJ), 2 runs (112 to 124 atoms): 218 to 244 s each on 16 vCPUs (AMD EPYC, Intel Xeon).", "search for the precursor's poses on the layer with the learned potential PET-MAD and D3(BJ), 2 runs (118 to 130 atoms): 497 to 637 s each on 16 vCPUs (AMD EPYC, Intel Xeon).", "search for the precursor's reaction in the layer with the learned potential PET-MAD and D3(BJ), 2 runs (118 to 130 atoms): 1,639 to 1,917 s each on 16 vCPUs (AMD EPYC).", "r²SCAN+rVV10 relaxation of a molecule in the DFT code, with the learned potential PET-MAD choosing the steps (6 atoms): 102 s on 8 vCPUs (AMD EPYC).", "r²SCAN+rVV10 single point of a molecule in the DFT code, with a search for lower electronic states (6 atoms): 49 s on 8 vCPUs (AMD EPYC).", "r²SCAN+rVV10 relaxation, with the learned potential PET-MAD choosing the steps, 8 runs (118 to 130 atoms): 533 to 1,798 s each on 32 vCPUs (AMD EPYC, Intel Xeon).", "anneals by molecular dynamics, and relaxations with a learned potential, and not DFT, 3 runs (118 to 130 atoms): 93 to 128 s each on one shared H100.", "r²SCAN+rVV10 single point, with a search for lower electronic states, 7 runs (118 to 130 atoms): 238 to 1,173 s each on 32 vCPUs (AMD EPYC, Intel Xeon).", "r²SCAN+rVV10 relaxation, with the learned potential PET-MAD choosing the steps, 2 runs (112 to 124 atoms): 114 to 130 s each on 16 vCPUs (Intel Xeon).", "r²SCAN+rVV10 single point, with a search for lower electronic states, 2 runs (112 to 124 atoms): 1,199 to 2,717 s each on 16 vCPUs (Intel Xeon).", "rev-vdW-DF2 single point, with a search for lower electronic states, 4 runs (112 to 124 atoms): 636 to 1,744 s each on 16 vCPUs (AMD EPYC, Intel Xeon).", "optB88-vdW single point, with a search for lower electronic states, 4 runs (112 to 124 atoms): 602 to 705 s each on 16 vCPUs (Intel Xeon).", "rev-vdW-DF2 single point of a molecule in the DFT code, with a search for lower electronic states (6 atoms): 35 s on 8 vCPUs (AMD EPYC).", "optB88-vdW single point of a molecule in the DFT code, with a search for lower electronic states (6 atoms): 52 s on 8 vCPUs (AMD EPYC).", "rev-vdW-DF2 single point, with a search for lower electronic states, 5 runs (118 to 130 atoms): 227 to 519 s each on 32 vCPUs (AMD EPYC, Intel Xeon).", "optB88-vdW single point, with a search for lower electronic states, 5 runs (118 to 130 atoms): 240 to 571 s each on 32 vCPUs (AMD EPYC, Intel Xeon).", "r²SCAN+rVV10 search for a saddle in the DFT code, with the learned potential PET-MAD choosing the steps (118 atoms): 918 s on 32 vCPUs (Intel Xeon)."]}